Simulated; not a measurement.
{"formula": "ZrMnAl", "space_group": "Imma", "property": "magnetic moments under pressure", "method": {"name": "r²SCAN, from cells of slightly less and more volume with the shape and atoms relaxed, at 0 K", "program": "dft", "known_error": "In our tests of r²SCAN on three strongly magnetic metals, the net moment's fall with pressure was within 12% of the measured one in two of them, but three times too small in YFe₂, and in 29 crystals whose d ln m/d ln V was 1 or more, another meta-GGA found no magnetic order in half, and typically differed by a factor of two in the rest."}, "notes": ["r²SCAN can give V, Cr or Mn moments that are too large, or that the real metal lacks, and may then make it far too soft. In one test, on ten metals in which a third or more of the atoms were of those elements and had at least 1 μB, three bulk moduli were 24 to 43% below the measured ones, and the rest within 18%.", "The remaining notes are on the crystal's structure and ground state.", "r²SCAN can give a metal moments that are too large, or that the real one lacks, and can choose the wrong order.", "r²SCAN's large moments on Mn made several metals' volumes over 5% too large in our tests."], "values": {"log_moment_slope_with_log_volume": 1.17, "hydrostatic_bulk_modulus_GPa": 90.1}, "structure": {"cell": {"a": 5.34, "b": 5.307, "c": 7.362}, "sites": [["Zr", "4e", 0, 0.25, 0.6231], ["Mn", "4c", 0.25, 0.25, 0.25], ["Al", "4a", 0, 0, 0]], "relaxed_in": "r²SCAN", "starting_structure": "a calculated one from the Alexandria database"}, "ground_state": {"method": "r²SCAN", "program": "dft", "energy_above_hull_meV_per_atom": 26, "magnetic_order": "ferrimagnetic"}, "notes_on_the_results": {"notes": ["With 2% less and more volume (steps of 0.02 in ln V), and the shape and atoms relaxed, in the same magnetic order, the pressure changes by +1.89 and −1.72 GPa, which is a bulk modulus of 90.1 GPa. Each 1% of volume changes a by 0.37%, b by 0.28% and c by 0.35%.", "The integral of the spin density's size, which is 1.58 μB per atom, changes by −2.43% when squeezed and by +2.23% when stretched, so d ln m/d ln V is 1.17. The net moment changes by −0.071 and +0.082 μB per formula unit.", "The remaining notes are on the crystal's structure and ground state.", "The crystal lies 26 meV per atom above another structure of this formula, one from our own calculations in space group Cmcm."]}, "run_times": {"this_property": ["r²SCAN relaxation in a fixed cell, 6 runs (6 atoms, 10×10×10 k-mesh, spin-polarised): from 11 s to 22 s (both of those: 3 steps) on 16 vCPUs (AMD EPYC), summing to 89 s."]}}